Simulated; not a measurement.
{"formula": "Ca6PN2I3", "space_group": "C2/m", "property": "electric field gradients and quadrupole couplings", "method": {"name": "r²SCAN+rVV10", "program": "dft", "known_error": "In our tests on 74 crystals, 83 quadrupole couplings of various elements lay typically 10% from the measured ones, and within 25% four times in five, though small ones can be far off."}, "notes": ["The gradients are for atoms at rest. Vzz is the tensor's principal value of largest size. A coupling is the size of eQVzz/h, for the isotope's tabulated quadrupole moment Q (Stone, IAEA, INDC(NDS)-0833, 2021). A site's number counts its element's sites in the structure's order.", "Spin–orbit coupling is left out, which can move the gradients at and beside I. In our tests it moved some heavy elements' by next to nothing, and Bi's in Bi₂Se₃ by over half.", "The remaining notes are on the crystal's structure and ground state.", "The gap in r²SCAN+rVV10 is typically 20 to 30% too narrow, by our tests."], "structure": {"cell": {"a": 6.823, "b": 11.815, "c": 7.658, "beta": 107.27}, "sites": [["Ca", "4i", 0.3079, 0, 0.8287], ["Ca", "8j", 0.24, 0.1827, 0.1726], ["P", "2a", 0, 0, 0], ["N", "4g", 0, 0.3334, 0], ["I", "2d", 0, 0.5, 0.5], ["I", "4h", 0, 0.1629, 0.5]], "relaxed_in": "r²SCAN+rVV10", "starting_structure": "a calculated one from the Alexandria database"}, "values": {"sites": {"Ca1": {"Vzz_1e21_V_per_m2": 2.07, "asymmetry": 0.68, "isotope": "43Ca", "quadrupole_coupling_size_MHz": 2.05, "highest_NQR_line_MHz": 0.417}, "Ca2": {"Vzz_1e21_V_per_m2": 2.03, "asymmetry": 0.67, "isotope": "43Ca", "quadrupole_coupling_size_MHz": 2.0, "highest_NQR_line_MHz": 0.408}, "P": {"Vzz_1e21_V_per_m2": 1.23, "asymmetry": 0.07}, "N": {"Vzz_1e21_V_per_m2": 0.92, "asymmetry": 0.06, "isotope": "14N", "quadrupole_coupling_size_MHz": 0.457, "highest_NQR_line_MHz": 0.35}, "I1": {"Vzz_1e21_V_per_m2": 17.4, "asymmetry": 0.45, "Vzz_axis": "at 34° to its shortest bond (to Ca)", "isotope": "127I", "quadrupole_coupling_size_MHz": 289, "highest_NQR_line_MHz": 83.6}, "I2": {"Vzz_1e21_V_per_m2": 17.1, "asymmetry": 0.19, "Vzz_axis": "at 39° to its shortest bond (to Ca)", "isotope": "127I", "quadrupole_coupling_size_MHz": 285, "highest_NQR_line_MHz": 84.8}}}, "ground_state": {"method": "r²SCAN+rVV10", "program": "dft", "energy_above_hull_meV_per_atom": 23, "magnetic_order": "none"}, "notes_on_the_results": {"notes": ["By Löwdin's projections, I1's p orbital along the axis of Vzz holds 1.74 electrons, and the two across it 1.83 each on average; I2's p orbital along the axis of Vzz holds 1.74 electrons, and the two across it 1.83 each on average. These counts move charge from anions to cations, so they compare only between sites with like neighbours, and to about 0.03 electron. In our tests an imbalance of under 0.2 electron followed the gradient poorly."]}, "run_times": {"this_property": ["r²SCAN+rVV10 single point with electric field gradients (12 atoms, 160 k-points): 17 s on 16 vCPUs (Intel Xeon).", "r²SCAN+rVV10 single point (12 atoms, 160 k-points): 19 s on 16 vCPUs (Intel Xeon).", "Together these used 9.6 vCPU-minutes."]}}